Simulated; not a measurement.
{"formula": "SrBi2O6", "space_group": "P-31m", "property": "barrier to an ion's migration", "of": {"ion": "Sr", "charge": 2, "mechanism": "interstitial", "path": "the easiest"}, "method": {"name": "HSE06 in a supercell, on paths from nudged elastic bands in the learned potential PET-MAD", "program": "The DFT code, with UPET 0.3.1 and ASE 3.30 for the paths", "known_error": "In our tests on 21 barriers of charged defects in insulators, nearly all of them vacancies, HSE06 missed the measured one by 0.16 eV on average and was too low in 17, where r²SCAN missed by 0.13 eV."}, "notes": ["The barrier is the least energy, above the lowest form of one isolated interstitial, at which the hops that were found join into an endless path. The energy to make the interstitial, its binding to other defects, and zero-point motion are left out.", "The potential's own figures, the hops' lengths and the size corrections come from structures that the learned potential PET-MAD relaxed and DFT didn't. The potential was trained on r²SCAN, and has no notion of charge.", "Each energy has its own size correction, for the strain between the defect and its periodic copies, which the potential finds in a cell of 324 atoms. By a sum over point charges, the charge's interaction with its copies makes the barrier too high by about 0.9 eV divided by the static permittivity, which wasn't calculated.", "HSE06 samples the supercell's whole zone with one special k-point.", "The search follows a limited number of forms and hops, and can miss a lower path.", "Fixed settings of the search for hops, unless a run says otherwise: BFGS relaxes the defect's forms to 0.015 eV/Å or for 150 steps, whichever comes first. Each hop is first relaxed halfway along, in up to 5 of the roomiest ways past the atoms in between. Only hops that may bear on a barrier, and a few more, get a band, by one of those ways. Another way gets one only if its middle lies below that band's top, so a lower way can be missed. A band starts with 5 to 9 images between its ends, and has springs of 1 eV/Å² and the improved tangent. FIRE moves it to 0.3 eV/Å or for 25 steps, and then, with its top image climbing and looser limits for the others, to 0.04 eV/Å or for 80 steps. A band that passes a resting place is split there. A top image that hasn't settled is then moved on its own, by BFGS. A hop is given up if its ends relax to other places, if over 0.12 eV/Å is left on its top image, or if an atom jumps over 2.2 Å between images. In a larger cell BFGS relaxes each form and saddle to 0.01 eV/Å or for 110 steps, with a saddle kept from moving along its unstable mode, or along its band if none is found. It counts as lost there if its fastest atom's distance to one of its 4 nearest neighbours changes by over 0.3 Å. Any band still running 120 minutes into the search is stopped, and so is any relaxation at 180 minutes.", "Fixed settings of the denser bands in PET-MAD: up to 12 hops that still have no saddle, and may decide the easiest path or the barrier that was asked for, get such bands from two starts, and keep the lower. Those have 7 to 35 images between their ends, whatever number the run has set, and springs of 5 eV/Å². FIRE moves them whole for up to 250 steps, and only then do their top images climb, by BFGS. They are given up 220 minutes into the search, and in this potential the search's other two limits on time are 180 minutes longer than usual.", "Fixed settings of DFT's correction of a hop: it takes up to 10 quasi-Newton steps, which start from the potential's force constants and move no atom over 0.2 Å. They end once the next is predicted to change the energy by under 0.02 eV, or 0.06 after the last that is allowed, and that change is added. A saddle whose first forces reach 0.15 eV/Å (rms) is also tested by a step off it, if any step is left. HSE06 takes its own such steps after the semilocal functional's, from that one's geometry and force constants wherever it has settled the cell.", "The values leave out spin–orbit coupling.", "The remaining notes are on the crystal's structure and ground state.", "The gap in r²SCAN is typically 20 to 30% too narrow, by our tests."], "caution": "The crystal's structure or ground state is in some doubt; see the notes after the results.", "values": {"barrier_eV": 0.97, "path_crosses_the_crystal": "in the ab plane", "hops_calculated_in_DFT": [{"between": "two like interstitial sites", "atoms_move_by_Å": [3.21, 3.21], "saddle_above_the_lowest_form_eV": 0.97}, {"between": "two like interstitial sites", "length_Å": 3.21, "direction": "along ⟨1 −1 0⟩", "saddle_above_the_lowest_form_eV": 1.31}], "neighbours_of_the_ion_that_moves_farthest": {"at_the_limiting_saddle": "4 O at 2.25 to 2.53 Å, 2 more O at 2.72 Å and 1 Sr at 3.07 Å", "nearest_other_atom_there": "Bi at 3.44 Å", "nearest_O_there_had_they_not_moved": "1.85 to 2.76 Å"}, "size_correction_in_the_barrier_eV": -0.2, "by_the_learned_potential_alone": {"barrier_eV": 1.04, "energies_along_the_limiting_hop_without_size_correction_eV": [0.0, 0.22, 0.68, 1.1, 1.24, 1.06, 0.64, 0.22, 0.0], "limiting_hop_bows_by_Å": 0.0}}, "structure": {"cell": {"a": 5.571, "c": 5.369}, "sites": [["Sr", "1a", 0, 0, 0], ["Bi", "2d", "1/3", "2/3", 0.5], ["O", "6k", 0.3706, 0, 0.2831]], "relaxed_in": "r²SCAN", "starting_structure": "a measured one from the Crystallography Open Database"}, "ground_state": {"method": "r²SCAN", "program": "dft", "energy_above_hull_meV_per_atom": 21, "magnetic_order": "none"}, "notes_on_the_results": {"notes": ["The supercell has 54 atoms and repeats every 9.6 Å, with the crystal's lattice held. The interstitial is made by adding Sr²⁺, against a uniform background charge, so no polaron goes with it. The lattice is r²SCAN's, and HSE06's own could give another barrier. The potential has no notion of charge, so its own energies may be those of another charge.", "As the potential relaxes it, without DFT, the interstitial is at (0.33, 0.67, 0.00), with 6 O at 2.42 Å and 2 Bi at 3.13 Å.", "For comparison, r²SCAN by the DFT code puts the limiting saddle 1.04 eV above the same form of the interstitial, with the same correction for the cell's size, where HSE06 has 0.97.", "On the interstitial as r²SCAN had relaxed it, HSE06 found forces of 0.32 eV/Å (rms), and took 1 step, which moved atoms by up to 0.05 Å. On the saddle as r²SCAN had relaxed it, HSE06 found forces of 0.33 eV/Å (rms), and took 1 step, which moved atoms by up to 0.07 Å.", "Of 7 candidate hops, the potential has a finished band for each. With no correction for the cell's size, it has the limiting hop's top at 1.24 eV. The lowest hops that this calculation left to the potential are one of 5.37 Å along c, with its top at 2.74 eV by a path that bows 3.2 Å; one in which 2 atoms move together, by 6.26 and 3.21 Å, at 2.75 eV; one of 6.26 Å, at 2.75 eV by a path that bows 2.8 Å.", "HSE06's barrier was sought only for the easiest path. In the semilocal functional, the easiest path takes 1.04 eV, and joining hops into one network in all three directions takes 2.67 eV without a size correction, by a calculation that rests partly on structures which only the potential relaxed. The search tries no hop longer than 6.3 Å, and the 2.67 eV hop is nearly that long, so it may have missed a lower path. As the potential relaxes it, the path of the 2.67 eV hop bows 2.8 Å, so there may be other ways between its ends, which weren't followed.", "In the supercell the potential has 1.24 eV for the saddle that limits its own easiest path, and on the same structures, with no atom moved, a second potential, PET-OMat, has 1.43 eV.", "The remaining notes are on the crystal's structure and ground state.", "Learned potentials relaxed some other structures of this formula and put them higher, and DFT didn't calculate them, so one may still be lower."]}, "run_times": {"this_property": ["HSE06 single point, 6 runs: from 11 s (9 atoms, 4×4×4 k-mesh) to 38 s (55 atoms, 1 k-point, charged cell) on 16 vCPUs (AMD EPYC), summing to 3.2 min.", "The learned potential PET-MAD, relaxations and nudged elastic bands for an interstitial's hops, then single points of the smaller cell in PET-OMat (55 atoms, at least 7 paths, minima and saddles relaxed again with 325 atoms): 48 min on 16 vCPUs (AMD EPYC).", "The learned potential PET-MAD, finite-difference Hessian to precondition DFT's steps, 3 runs (55 atoms): 33 to 47 s each on 4 vCPUs, summing to 2.0 min.", "r²SCAN single point, 4 runs (55 atoms, 1 k-point, charged cell): 17 to 19 s each on 4 vCPUs (AMD EPYC), summing to 73 s.", "r²SCAN single point, 2 runs (55 atoms, 1 k-point, charged cell): 15 to 16 s each on 4 vCPUs (AMD EPYC).", "HSE06 single point, 3 runs (55 atoms, 1 k-point, charged cell): 21 to 35 s each on 16 vCPUs (AMD EPYC), summing to 88 s.", "Together these used 14 vCPU-hours."]}}